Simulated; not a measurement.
{"title": "Zn(C₂H₅)₂(g) → ZnC₂H₅* + C₂H₅*, at the two atoms of one dimer (bare Ga and bare P) on GaP(001)-2×4 with mixed dimers", "sort": "dissociative adsorption", "process": "epitaxy on GaP from the vapour, or its doping, pretreatment or contamination", "equation": "Zn(C₂H₅)₂(g) → ZnC₂H₅* + C₂H₅*", "surface": "GaP(001)-2×4 with mixed dimers: one Ga–P dimer on a whole layer of paired Ga atoms. It is clean. The site is the two atoms of one dimer (Ga and P), which are bare. In the equation, * marks a group on the surface.", "molecules": ["diethylzinc"], "series": [{"series": "dissociative adsorption, as the crystal changes (reaction: Zn(C₂H₅)₂(g) → ZnC₂H₅* + C₂H₅*; face: (001)-2×4 with mixed dimers; cover of the other sites: none; site: the two atoms of one dimer)", "what_changes": "the crystal", "here": "GaP, at the two atoms of one dimer (bare Ga and bare P)"}, {"series": "dissociative adsorption, as the reaction changes (crystal: GaP; face: (001)-2×4 with mixed dimers; cover of the other sites: none; at the two atoms of one dimer (bare Ga and bare P))", "what_changes": "the reaction", "here": "Zn(C₂H₅)₂(g) → ZnC₂H₅* + C₂H₅*"}, {"series": "dissociative adsorption, as the face changes (reaction: Zn(C₂H₅)₂(g) → ZnC₂H₅* + C₂H₅*; crystal: GaP; cover of the other sites: none)", "what_changes": "the face", "here": "(001)-2×4 with mixed dimers, at the two atoms of one dimer (bare Ga and bare P)"}], "method": {"slab": "The slab has 7 atomic layers, and was built at the bulk's r²SCAN+rVV10 lattice constants. Its lowest two layers are held, as is the underside's ending of H on three dangling bonds in four. The top's reconstruction and cover were chosen, and weren't tested against others. For this record DFT relaxed all but the 56 held atoms of the slab's 124 (Ga₅₀P₅₀H₂₄), in a periodic cell of 15.38 by 15.38 Å at 90° (2.36 nm²) that is 27.5 Å high. Any DFT that went into making the slab beforehand, as for its lattice constants, was done in our DFT code, another plane-wave PAW code.", "dft": "Plane-wave PAW DFT in VASP 6.6.1, with a cutoff of 500 eV, the single k-point (0.25, 0.25), Gaussian smearing of 0.02 eV and a dipole correction. Each gas is one molecule in a box, at the same cutoff. The PAW datasets are VASP's C_GW_new, Ga_d, H_GW, P_h and Zn_GW, whose projectors are applied in real space on slabs. Structures were converged on r²SCAN+rVV10's own forces, to 0.03 eV/Å unless a doubt says otherwise, by our optimiser, in which a learned potential only chooses the next point. Each energy is then a single point from a fresh start, with its total moment held at a whole number. Where a closed shell on a slab had orbitals that polarise easily, or a narrow gap, a start with opposed moments was tried too, and a triplet if that won, if the gap was narrow or, in r²SCAN+rVV10, if one atom had filled and empty levels close together. A molecule with a small gap was tried at other total moments. Other methods began from r²SCAN+rVV10's moments, and on a slab kept an open shell's total. The lowest state is given, and that search can miss a lower one. The values in HSE06-D3(BJ), rev-vdW-DF2 and RPBE are such single points on r²SCAN+rVV10's structures, and not those methods' own minima or saddles. RPBE has no dispersion term, so can put a state that dispersion binds, as it does a large adsorbed molecule, far too high. Short launches in RPBE start each run, seed its spins, and print the charges of r²SCAN+rVV10's orbitals, which they then hold still. Their energies and forces, of which VASP can warn, aren't used.", "search": "Paths were searched with the potential PET-MAD (PET-MAD-S 1.6, learned from r²SCAN without spin), with D3(BJ) added. From 2 choices of reacting atoms it relaxed 112 poses with the bonds half made, tried to climb from 22 of them to saddles, and drove the bonds from 10 other starts, and found 6 paths, repeats included. The choices were of these sorts: ZnC₂H₅ goes to the Ga atom and C₂H₅ to the P atom; ZnC₂H₅ goes to the P atom and C₂H₅ to the Ga atom. One of the lowest paths was then tried in DFT. A lower path, or another reaction altogether, may exist. Any barrier between the gas and the path's start wasn't searched for in DFT."}, "known_errors": ["This sort of step missed our check against measurements. Against 3 measured activation energies of hydrides' and HCl's sticking on Si(001) and Ge(001), with zero-point terms added and the lowest of our mechanisms for each, r²SCAN+rVV10 was off by 0.33 eV on average (98% of their mean size), and too low in each. On the same structures the error was 0.26 eV (77%) in HSE06-D3(BJ), 0.21 eV (62%) in rev-vdW-DF2, 0.19 eV (57%) in RPBE. An apparent activation energy of sticking is only a rough measure of the saddle's energy from the gas. These checks, and any counts of repeated searches, are from calculations in our DFT code, another code. On our DFT code's structures for 81 cases, VASP's barriers and energies differed from that code's by a mean 0.016 eV in r²SCAN+rVV10 (1.4% of their mean size), by 0.009 eV or less in HSE06-D3(BJ) and RPBE (under 1%), and by 0.031 eV in rev-vdW-DF2 (3%). In the 38 quickest of 64 cases that were repeated whole, r²SCAN+rVV10's values differed by a median 0.013 eV (1%). But three of those searches ended with another path or site, and had values up to fourfold, or 1.5 eV, apart.", "In 94 random steps of this kind, a second search with two to four times the tries found a path more than 0.1 eV lower, or one with no barrier, in 6, where barriers averaged 1.0 eV. Six slower ones hadn't ended, and neither search can find a mechanism that wasn't among its routes.", "In our DFT code, a finer k-mesh moved barriers and reaction energies by under 0.01 eV on average (under 1%), and by 0.17 eV at most.", "Energies are electronic ones, extrapolated to no smearing, with no zero-point, thermal or entropy terms and no spin–orbit coupling. They hold for this slab and coverage, and the slab's size wasn't varied for this case."], "reacting_bonds": {"site_and_mechanism": "ZnC₂H₅ goes to the P atom and C₂H₅ to the Ga atom", "bonds_to_form": ["Zn125–P3", "C126–Ga2"], "bonds_to_break": ["Zn125–C126"]}, "outcome": "No barrier was found along this path. DFT followed it downhill to the reacted state. It starts 0.28 eV below the reactants apart, with the gas's nearest atom 3.6 Å from one of the surface's. The gas can also stay whole, as the adsorbed complex, and the barrier from that is unknown.", "values": [{"quantity": "barrier from the path's start to its end", "definition": "No saddle was found, in r²SCAN+rVV10. The other methods didn't test that.", "eV": {"r²SCAN+rVV10": 0.0}}, {"quantity": "adsorption energy", "definition": "The energy of the adsorbed complex less that of the reactants apart. It's negative where the gas binds, before it reacts. Only places near the reacting sites were searched.", "eV": {"r²SCAN+rVV10": -0.78, "HSE06-D3(BJ)": -0.88, "rev-vdW-DF2": -0.61, "RPBE": 0.29}, "agreement": "The slab's 3 methods with dispersion agree on the sign, and span 0.27 eV, or 35% of r²SCAN+rVV10's value. RPBE, without dispersion, has the opposite sign to r²SCAN+rVV10."}, {"quantity": "reaction energy", "definition": "The energy of the path's end less that of the reactants apart. It's negative where the step releases energy. The product is the minimum in which this path ends, and may not be the lowest.", "eV": {"r²SCAN+rVV10": -1.62, "HSE06-D3(BJ)": -1.75, "rev-vdW-DF2": -1.42, "RPBE": -0.83}, "agreement": "The slab's 3 methods with dispersion agree on the sign, and span 0.33 eV, or 20% of r²SCAN+rVV10's value. RPBE, without dispersion, has the same sign as r²SCAN+rVV10."}], "notes": ["HSE06-D3(BJ)'s exact exchange is on VASP's coarser grid (PRECFOCK = Fast). "], "states": {"about": "All of these are r²SCAN+rVV10's, unless a key names another method. An atom's number is its place in the cell, and a bonded neighbour is any atom within about 1.3 times the sum of the covalent radii, which at a saddle can be a mere contact. Energies count from the surface before the step, with any arriving gas far away. A slab's gap and edges are those of the whole thin slab at its k-points, surface states and underside included, so they aren't the material's own. Those points omit Γ, so they can overstate even the slab's gap, and serve only to compare states. Where a molecule has no bound empty level, its LUMO is a state of its box. The dipole is the whole cell's, and is positive where its positive end is on top. Bader's charges are from VASP's smooth valence density, in basins that critic2 found, and in tests lay up to 0.23 e from those of our DFT code (about 6% of Si's, and 10% of H's). ", "in_order": [{"state": "the surface before the step", "is": "a minimum", "bonded_neighbours_Å": {"Ga2": "P3 2.37, Ga11 2.51, Ga10 2.51", "P3": "Ga2 2.37, Ga15 2.38, Ga14 2.39"}, "bader_charges_e": {"Ga2": 0.41, "P3": -0.76}, "gap_eV": {"r²SCAN+rVV10": 1.48, "HSE06-D3(BJ)": 1.94}, "band_edges_from_the_vacuum_eV": {"r²SCAN+rVV10": {"highest_filled": -4.89, "lowest_empty": -3.41}, "HSE06-D3(BJ)": {"highest_filled": -5.05, "lowest_empty": -3.12}}, "dipole_e_Å": -0.3}, {"state": "the arriving gas", "is": "a molecule of ZnC₄H₁₀", "lengths_Å": {"Zn125–C126": 1.93}, "bonded_neighbours_Å": {"Zn125": "C126 1.93, C133 1.93", "C126": "H131 1.10, H132 1.10, C127 1.53, Zn125 1.93"}, "bader_charges_e": {"Zn125": 0.75, "C126": -0.28}, "homo_lumo_gap_eV": {"r²SCAN+rVV10": 5.1, "HSE06-D3(BJ)": 5.47}}, {"state": "the adsorbed complex", "is": "a minimum off the path, the lowest that was found with the gas whole, which may lie at another site", "energy_eV": -0.78, "lengths_Å": {"Zn125–C126": 1.96, "Zn125–P3": 2.74, "H137–Ga4": 2.76}, "bonded_neighbours_Å": {"P3": "Ga15 2.39, Ga2 2.39, Ga14 2.40, Zn125 2.74", "Ga4": "P1 2.38, Ga18 2.50, Ga19 2.51", "Zn125": "C133 1.96, C126 1.96, P3 2.74", "C126": "H132 1.10, H131 1.10, C127 1.53, Zn125 1.96", "H137": "C134 1.10"}, "bader_charges_e": {"P3": -0.8, "Ga4": 0.42, "Zn125": 0.74, "C126": -0.24, "H137": -0.12, "sum over the atoms from the gas": -0.13}, "gap_eV": {"r²SCAN+rVV10": 1.48, "HSE06-D3(BJ)": 1.94}, "dipole_e_Å": -0.39}, {"state": "the path's start", "is": "no minimum, but the point from which DFT's free relaxation began, as the potential's search placed it", "energy_eV": -0.28, "lengths_Å": {"Zn125–P3": 3.82, "C126–Ga2": 3.95, "Zn125–C126": 1.94}}, {"state": "the path's end", "is": "a minimum", "energy_eV": -1.62, "lengths_Å": {"Zn125–P3": 2.23, "C126–Ga2": 1.99, "Zn125–C126": 4.53}, "bonded_neighbours_Å": {"Ga2": "C126 1.99, Ga11 2.53, Ga10 2.54, P3 2.58", "P3": "Zn125 2.23, Ga15 2.41, Ga14 2.42, Ga2 2.58", "Zn125": "C133 1.94, P3 2.23", "C126": "H132 1.10, H131 1.10, C127 1.52, Ga2 1.99"}, "bader_charges_e": {"Ga2": 0.64, "P3": -0.84, "Zn125": 0.65, "C126": -0.29, "sum over the atoms from the gas": -0.05}, "gap_eV": {"r²SCAN+rVV10": 1.48, "HSE06-D3(BJ)": 1.94}, "dipole_e_Å": -0.08}]}, "structures": {"about": "Positions in Å of the reacting groups and the atoms that hold them, with the vacuum along +z. The slab is periodic in its plane, so two bonded atoms may be printed a cell apart. The minima and saddles are r²SCAN+rVV10's.", "the path's start": "Ga2 7.74 6.77 14.76; P3 7.74 9.12 15.14; Ga10 5.62 5.82 13.82; Ga11 9.86 5.84 13.81; Ga14 5.92 9.54 13.63; Ga15 9.55 9.52 13.62; Zn125 6.55 7.63 18.45; C126 8.18 6.61 18.68; C127 8.46 6.34 20.17; H128 9.39 5.77 20.32; H129 8.57 7.26 20.74; H130 7.66 5.76 20.64; H131 8.10 5.65 18.14; H132 9.02 7.15 18.23; C133 4.86 8.58 18.50; C134 4.53 9.17 19.88; H135 3.56 9.67 19.89; H136 4.50 8.40 20.65; H137 5.28 9.90 20.19; H138 4.88 9.37 17.74; H139 4.07 7.88 18.19", "the path's end": "Ga2 7.76 6.48 15.28; P3 7.76 9.03 14.91; Ga10 5.77 5.84 13.84; Ga11 9.74 5.85 13.83; Ga14 5.84 9.54 13.53; Ga15 9.68 9.53 13.53; Zn125 7.64 10.70 16.39; C126 7.71 6.25 17.26; C127 6.56 6.99 17.93; H128 6.53 6.81 19.01; H129 6.63 8.07 17.78; H130 5.59 6.67 17.52; H131 7.65 5.17 17.43; H132 8.68 6.58 17.66; C133 7.50 12.13 17.69; C134 7.44 11.64 19.14; H135 7.36 12.47 19.84; H136 6.58 10.98 19.31; H137 8.34 11.07 19.42; H138 8.36 12.79 17.54; H139 6.61 12.71 17.44"}, "run_times": ["relaxations with the learned potential PET-MAD and D3(BJ) (124 atoms): 49 s on 8 vCPUs (AMD EPYC).", "search for the step's paths with the learned potential PET-MAD and D3(BJ) (139 atoms): 3,849 s on 16 vCPUs (AMD EPYC).", "r²SCAN+rVV10 relaxation in VASP, with the learned potential PET-MAD choosing the steps, 4 runs (124 to 139 atoms): 1,404 to 4,375 s each on 32 vCPUs (AMD EPYC, Intel Xeon).", "r²SCAN+rVV10 single point in VASP, after a rough start in RPBE, 6 runs (124 to 139 atoms): 1,012 to 1,361 s each on 32 vCPUs (AMD EPYC, Intel Xeon).", "r²SCAN+rVV10 relaxation of a molecule in VASP, with the learned potential PET-MAD choosing the steps, 2 runs (15 atoms): 223 to 4,083 s each on 8 vCPUs (AMD EPYC).", "r²SCAN+rVV10 single point of a molecule in VASP, after a rough start in RPBE (15 atoms): 162 s on 8 vCPUs (AMD EPYC).", "r²SCAN+rVV10 search for saddles and their ends in VASP, with the learned potential PET-MAD choosing the steps (139 atoms): 21,346 s on 32 vCPUs (AMD EPYC).", "rev-vdW-DF2 single point of a molecule in VASP, after a rough start in RPBE (15 atoms): 94 s on 8 vCPUs (AMD EPYC).", "RPBE single point of a molecule in VASP, after a rough start in RPBE (15 atoms): 50 s on 8 vCPUs (Intel Xeon).", "HSE06-D3(BJ) single point of a molecule in VASP, after a rough start in RPBE (15 atoms): 84 s on 8 vCPUs (AMD EPYC).", "rev-vdW-DF2 single point in VASP, after a rough start in RPBE, 3 runs (124 to 139 atoms): 626 to 749 s each on 16 vCPUs (AMD EPYC, Intel Xeon).", "RPBE single point in VASP, after a rough start in RPBE, 3 runs (124 to 139 atoms): 542 to 751 s each on 16 vCPUs (AMD EPYC, Intel Xeon).", "HSE06-D3(BJ) single point in VASP, after a rough start in RPBE, 3 runs (124 to 139 atoms): 2,718 to 11,072 s each on 32 vCPUs (AMD EPYC).", "r²SCAN+rVV10 force constants by finite differences in VASP, 3 runs (124 to 139 atoms): 11,598 to 42,327 s each on 32 vCPUs (AMD EPYC).", "r²SCAN+rVV10 force constants by finite differences in VASP (15 atoms): 4,664 s on 8 vCPUs (AMD EPYC)."]}